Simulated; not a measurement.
{"formula": "Mg5Rh4Au", "space_group": "P4/mmm", "property": "electric field gradients and quadrupole couplings", "method": {"name": "r²SCAN", "program": "dft", "known_error": "These runs use's own PAW data, which differ from the ground state's."}, "notes": ["The gradients are for atoms at rest. Vzz is the tensor's principal value of largest size. A coupling is the size of eQVzz/h, for the isotope's tabulated quadrupole moment Q (Stone, IAEA, INDC(NDS)-0833, 2021). A site's number counts its element's sites in the structure's order.", "Spin–orbit coupling is left out, which can move the gradients at and beside Au. In our tests it moved some heavy elements' by next to nothing, and Bi's in Bi₂Se₃ by over half."], "caution": "Some of these results are doubtful; see the notes after them.", "values": {"sites": {"Mg1": {"Vzz_1e21_V_per_m2": 0.11, "asymmetry": 0.0, "isotope": "25Mg", "quadrupole_coupling_size_MHz": 0.521, "highest_NQR_line_MHz": 0.156}, "Mg2": {"Vzz_1e21_V_per_m2": 0.01}, "Mg3": {"Vzz_1e21_V_per_m2": 0.53, "asymmetry": 0.0, "isotope": "25Mg", "quadrupole_coupling_size_MHz": 2.56, "highest_NQR_line_MHz": 0.769}, "Rh1": {"Vzz_1e21_V_per_m2": -1.12, "asymmetry": 0.0}, "Rh2": {"Vzz_1e21_V_per_m2": 2.15, "asymmetry": 0.0}, "Au": {"Vzz_1e21_V_per_m2": -16.7, "asymmetry": 0.0, "Vzz_axis": "along c (towards a neighbouring Rh)", "isotope": "197Au", "quadrupole_coupling_size_MHz": 221, "highest_NQR_line_MHz": 110}}}, "structure": {"cell": {"a": 3.143, "c": 15.406}, "sites": [["Mg", "1a", 0, 0, 0], ["Mg", "2g", 0, 0, 0.1961], ["Mg", "2g", 0, 0, 0.3891], ["Rh", "2h", 0.5, 0.5, 0.0984], ["Rh", "2h", 0.5, 0.5, 0.2963], ["Au", "1d", 0.5, 0.5, 0.5]], "relaxed_in": "r²SCAN", "starting_structure": "a calculated one from the Alexandria database"}, "ground_state": {"method": "r²SCAN", "program": "dft", "energy_above_hull_meV_per_atom": 15, "magnetic_order": "none"}, "notes_on_the_results": {"notes": ["By Löwdin's projections in the DFT code, Au's d orbitals hold 9.82 electrons, and dxy + dx²−y² − (dxz + dyz)/2 − dz² is +0.02, with z along the axis of Vzz. These counts move charge from anions to cations, so they compare only between sites with like neighbours, and to about 0.03 electron. A positive imbalance makes Vzz more positive, but uneven p orbitals, which aren't counted, often outweigh it.", "The gradient at Au is less sure than the known error says. Those of linear gold(I) were 11 to 38% too small, and those of square-planar gold(III) up to 1.9 mm/s off, most of all where the measured one is near zero.", "At Mg1, Mg2, Mg3, Rh1 and Rh2, a coarser mesh of k-points may change the gradient by up to a quarter, or by 0.04 × 10²¹ V/m² where it is small.", "At Mg2 the asymmetry comes out as 0.00, and 25Mg's coupling and highest NQR line as 0.041 and 0.012 MHz. Only Vzz is given as a value, and it shows only that the gradient is near zero, since in a metal so small a one may be mostly the k-mesh's noise."]}, "run_times": {"this_property": ["r²SCAN single point with electric field gradients (10 atoms, 2,592 k-points): 28 s on 4 vCPUs (AMD EPYC).", "r²SCAN single point with electric field gradients on a coarser k-mesh as a check (10 atoms, 1,176 k-points): 66 s on 4 vCPUs (Intel Xeon).", "r²SCAN single point (10 atoms, 576 k-points): 25 s on 4 vCPUs (AMD EPYC).", "Together these used 7.9 vCPU-minutes."]}}